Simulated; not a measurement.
{"formula": "CuSbS2", "space_group": "Pnma", "property": "the electronic and static permittivities, Born charges and optical vibrations at Γ", "method": {"name": "the dielectric response, starting from the crystal as relaxed in LDA", "program": "our DFT code", "run_in": "LDA", "as_run": ["Our DFT code calculated the response to a field and the vibrations at Γ by perturbation theory in LDA, for the relaxed crystal."], "by_quantity": ["birefringence: LDA, of the electrons alone, at long wavelengths; in size", "refractive index: LDA, of the electrons alone, at long wavelengths"], "in_general": "Perturbation theory gives the electronic permittivity and, except in most magnets, the Born charges. Where it can't take the ground state's functional, another stands in. Harmonic vibrations give the ions' part. Against measurements, r²SCAN's electronic permittivity was typically 5% off (HSE06's 2%), at worst 31% high or 66% low, and the top frequency 3%. Across 120 crystals, r²SCAN's static permittivity was typically 4% off below 20, and 21% above. Our DFT code gives the electrons' response and force constants. A repeat uses VASP. Our own scripts take slopes where runs give only forces or Berry phases, impose symmetry and sum rules, find the modes, and apply Gonze and Lee's formulas.", "caveats": ["In our tests r²SCAN's ε∞ was 7% above measurement in GaAs, but 29% in Cu₂O, whose band edge has d states."]}, "notes": ["Our DFT code calculated the response to a field and the vibrations at Γ by perturbation theory in LDA, for the relaxed crystal."], "caution": "Some of these results are doubtful; see the notes after them.", "structure": {"cell": {"a": 5.96, "b": 3.729, "c": 14.015}, "sites": [["Cu", "4c", 0.2443, 0.25, 0.1722], ["Sb", "4c", 0.2792, 0.25, 0.9407], ["S", "4c", 0.1185, 0.25, 0.3219], ["S", "4c", 0.3758, 0.25, 0.597]], "relaxed_in": "LDA", "starting_structure": "a measured one from the Crystallography Open Database"}, "values": {"electronic_permittivity": 15.71, "static_permittivity": 29.0, "refractive_index": 3.963, "birefringence": 0.205, "lowest_optical_vibration_at_Γ_in_cm⁻¹": 32, "highest_vibration_at_Γ_without_the_longitudinal_shift_in_cm⁻¹": 354, "highest_vibration_at_Γ_with_the_longitudinal_shift_in_cm⁻¹": 354}, "notes_on_the_results": {"notes": ["Electronic permittivity ε∞, with the ions held: 15.02 along a, 16.65 along b and 15.46 along c, with a mean of 15.71. Well below the gap and above the vibrations, the mean gives a refractive index of 3.963, and the birefringence is 0.205. In LDA, whose gaps are usually too narrow, the least direct gap is only 0.92 eV, so the index and the figures that follow from it may be too large. In our tests r²SCAN's ε∞ was 7% above measurement in GaAs, but 29% in Cu₂O, whose band edge has d states.", "Born charges in e, as means over directions: Cu +0.53 (principal values +0.37, +0.49 and +0.72), Sb +3.81 (principal values +2.00, +4.09 and +5.34), S1 −1.95 (principal values −3.65, −1.54 and −0.67), S2 −2.39 (principal values −2.85, −2.41 and −1.89).", "Static permittivity, with the ions free and the cell held: 18.5 along a, 48.4 along b and 20.1 along c, with a mean of 29.0. Of the 13.3 that the ions add to the mean, 7.28 comes from the vibration at 63 cm⁻¹ (kinetic energy 45% Cu, 41% Sb and 14% S), 3.31 from that at 211 cm⁻¹ (77% S and 14% Cu) and 1.35 from that at 184 cm⁻¹ (79% S and 21% Sb). The polar vibrations' mean frequency, weighted by what each adds and taken over inverse squares, is 81 cm⁻¹.", "Optical vibrations at Γ, without the longitudinal shift, run from 32 to 354 cm⁻¹, and number 45. The lowest one's kinetic energy is 81% Sb and 14% S, and the highest one's 88% S. With the field that a long polar wave brings, the highest frequency in any direction is 354 cm⁻¹."], "on_the_method": {"caveats": ["In LDA, whose gaps are usually too narrow, the least direct gap is only 0.92 eV, so the index and the figures that follow from it may be too large."]}}, "run_times": {"this_calculation": ["Our DFT code, LDA DFPT Γ-point phonons, permittivity and Born charges with their ground state (16 atoms, 80 k-points, 1,296-point k-mesh for the field's response in a reduced basis): 4.0 min on 16 vCPUs (AMD EPYC)."]}}